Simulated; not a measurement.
{"formula": "RuO2", "space_group": "Pa-3", "property": "pair of antisites", "of": {"defect": "O and Ru on each other's sites", "ends_as": "another defect, in which an exchanged atom lies far from the site that it was given", "charge": 0}, "method": {"name": "r²SCAN supercell, relaxed in a fixed cell", "program": "dft", "known_error": "It wasn't checked against measurement; in seven tests a larger cell changed it by up to 0.34 eV, and may change it by more where the two atoms aren't neighbours or leave their sites."}, "notes": ["Two nearby atoms of unlike elements, from among O and Ru, were exchanged in an antiferromagnetic supercell of 96 atoms that repeats every 9.7 Å, and all atoms were relaxed in the fixed cell.", "The remaining notes are on the crystal's structure and ground state.", "A real form can lie above another if it is made at high pressure or temperature. DFT can also misrank two forms, as r²SCAN puts rutile above anatase, and hcp Co above bcc.", "Without a U, r²SCAN can turn an insulating oxide or halide with moments into a metal.", "r²SCAN can give a metal moments that are too large, or that the real one lacks, and can choose the wrong order."], "caution": "The crystal's structure or ground state is in some doubt; see the notes after the results.", "values": {"energy_to_exchange_two_nearby_atoms_eV": 6.91}, "structure": {"cell": {"a": 4.848}, "sites": [["Ru", "4a", 0, 0, 0], ["O", "8c", 0.3503, 0.3503, 0.3503]], "relaxed_in": "r²SCAN", "starting_structure": "a calculated one from the Materials Project"}, "ground_state": {"method": "r²SCAN", "program": "dft", "energy_above_hull_meV_per_atom": 74, "magnetic_order": "antiferromagnetic"}, "notes_on_the_results": {"notes": ["The cheapest pair is O–Ru (1.98 Å), whose exchange takes 6.91 eV.", "The exchanged Ru ends 1.2 Å from the site that it was given, so the energy is that of what the swap turns into, and not of a plain pair of antisites. The distances that shorten by 0.4 Å or more, to under 3.6 Å, are 1 Ru–Ru from 3.31 to 2.60 Å, 1 O–Ru from 2.61 to 1.93 Å, 1 Ru–Ru from 3.31 to 2.81 Å, 1 O–Ru from 2.98 to 2.05 Å, 1 O–Ru from 2.51 to 2.09 Å, 1 O–Ru from 3.43 to 3.03 Å and 4 more, which may include new bonds. One Ru atom moves by 1.2 Å.", "The exchanged atoms' moments: Ru +0.1 μB, against −0.6 on its own site. Each is counted in a sphere whose size follows the atom's shortest bond, so part of a change can come from that. It has a net moment of 1.26 μB.", "A learned potential (PET-OMat) gave DFT its first guesses, and found no other low minimum by pushing the atoms around this pair, leaving aside any in which it goes back. Also relaxed: O–Ru (1.99 Å), 0.05 eV higher. The relaxation kept any symmetry that the pair has, which may be all that stops its atoms from going back.", "The remaining notes are on the crystal's structure and ground state.", "The crystal lies 74 meV per atom above another structure of this formula, a measured one (COD 9007541) in space group P4_2/mnm.", "The ground state leaves out spin–orbit coupling, which is strong on Ru, and can change or remove the moments, and with them the order and any gap."]}, "run_times": {"this_property": ["The learned potential PET-OMat, relaxations of a supercell with an antisite pair (96 atoms, 2 defect positions): 87 s on 16 vCPUs (AMD EPYC).", "r²SCAN relaxation in a fixed cell, 3 runs (96 atoms, 3×3×3 k-mesh, spin-polarised): from 5.9 min (5 steps) to 11 min (9 steps) on 16 vCPUs (AMD EPYC), summing to 25 min.", "r²SCAN single point, 6 runs (spin-polarised): from 13 s (12 atoms, 216 k-points) to 5.0 min (96 atoms, 3×3×3 k-mesh) on 16 vCPUs (AMD EPYC), summing to 19 min.", "r²SCAN single point, 2 runs (96 atoms, 192 k-points, spin-polarised): 15 to 16 min each on 32 vCPUs (AMD EPYC).", "Together these used 29 vCPU-hours.", "Its runs, timed or not, include those on the perfect crystal."]}}